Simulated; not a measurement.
{"formula": "LiFeF3", "space_group": "P2_1/m", "property": "magnetic ordering temperature, exchange couplings and magnons", "method": {"name": "r²SCAN+U (U = 2.5 eV on Fe) fit to collinear orders' energies, with a classical Monte Carlo", "program": "The DFT code and UppASD 6.0.2", "known_error": "On oxides and fluorides with a U it was mostly too low, and came within a quarter of the measured ordering temperature for 7 of 9 in our first test but only 1 of 11 in a second, where it gave 0.1 to 2 times the measured one, and it was far too high for a ferromagnetic iodide."}, "notes": ["These values belong to the calculated collinear order, which may well not be the real one, and another order would have others.", "The couplings are from the energies of collinear orders, with the relaxed crystal held. 27 runs were made, in cells of up to 30 atoms. The k-meshes have 96 to 264 points.", "The magnons are from linear spin-wave theory without anisotropy.", "The Curie–Weiss temperature is much rougher than an ordering temperature, and can have the wrong sign where couplings compete.", "A coupling's neighbours are the number of such pairs that an atom of its first site has, on average.", "With the same couplings, quantum spins S would have mean-field and Curie–Weiss temperatures (S + 1)/S times as large as these classical ones.", "With a U the couplings and magnons may still be too strong. Classical spins order too low, which can hide that in the temperature.", "The remaining notes are on the crystal's structure and ground state.", "In our tests on five chlorides and bromides, the gap in r²SCAN with a U was up to 1.5 eV too narrow. We have tested no fluoride, whose gap may be several eV too narrow.", "r²SCAN+U can choose the wrong magnetic order, or give one to a crystal that really has none."], "values": {"neel_temperature_K": 5.5, "mean_field_temperature_K": 12, "curie_weiss_temperature_K": 4.0, "model_keeps_the_order": true, "magnon_bandwidth_meV": 2.8, "fastest_magnon_speed_km_per_s": 0.31, "slowest_magnon_speed_km_per_s": 0.06, "mean_spins_with_what_they_induce_μB": {"Fe": 4.0}, "chief_couplings": [{"pair": "Fe–Fe", "distance_Å": 3.17, "neighbours": 2, "spins": "parallel", "J_meV": 1.11}, {"pair": "Fe–Fe", "distance_Å": 3.65, "neighbours": 2, "spins": "opposed", "J_meV": -0.48}, {"pair": "Fe–Fe", "distance_Å": 4.84, "neighbours": 2, "spins": "parallel", "J_meV": -0.05}, {"pair": "Fe–Fe", "distance_Å": 4.84, "neighbours": 4, "spins": "opposed", "J_meV": 0.01}, {"pair": "Fe–Fe", "distance_Å": 5.75, "neighbours": 2, "spins": "parallel", "J_meV": 0.02}, {"pair": "Fe–Fe", "distance_Å": 5.81, "neighbours": 2, "spins": "parallel", "J_meV": 0.01}, {"pair": "Fe–Fe", "distance_Å": 6.06, "neighbours": 4, "spins": "opposed", "J_meV": 0.01}, {"pair": "Fe–Fe", "distance_Å": 6.34, "neighbours": 2, "spins": "parallel", "J_meV": -0.08}, {"pair": "Fe–Fe", "distance_Å": 6.81, "neighbours": 4, "spins": "opposed", "J_meV": -0.01}, {"pair": "Fe–Fe", "distance_Å": 6.87, "neighbours": 4, "spins": "opposed", "J_meV": -0.01}, {"pair": "Fe–Fe", "distance_Å": 7.31, "neighbours": 6, "spins": "67% opposed", "J_meV": 0.0}]}, "structure": {"cell": {"a": 3.168, "b": 7.307, "c": 4.835, "beta": 90.69}, "sites": [["Li", "2e", 0.4968, 0.25, 0.5318], ["Fe", "2a", 0, 0, 0], ["F", "2e", 1.0028, 0.25, 0.7599], ["F", "4f", 0.4836, 0.0694, 0.248]], "relaxed_in": "r²SCAN+U (U = 2.5 eV on Fe)", "starting_structure": "a calculated one from the Materials Project"}, "ground_state": {"method": "r²SCAN+U", "program": "dft", "energy_above_hull_meV_per_atom": 44, "magnetic_order": "antiferromagnetic"}, "notes_on_the_results": {"notes": ["They are fitted to E = −Σ J e·e over pairs of unit vectors, so a positive J favours parallel spins. There are 12 couplings, out to 7.3 Å, which take in those of longer bonds. The fit misses the energies by 0.00 meV per spin, where those energies span 3.2 meV per spin.", "All of one atom's couplings add up to: Fe +3.00 meV. In such a sum each counts as positive where it favours this order. In the model, parallel spins lie 0.98 meV per spin above this order, with the structure held.", "In the model this order is stable against every small turn, so no spiral, canting or other order lies lower.", "The remaining notes are on the crystal's structure and ground state.", "Another structure of this formula, one from the Materials Project in space group Cmc2_1, lies 20 meV per atom below the crystal."]}, "run_times": {"this_property": ["r²SCAN+U single point, 27 runs (spin-polarised): from 20 s (10 atoms, 264 k-points) to 2.1 min (30 atoms, 96 k-points) on 16 vCPUs (Intel Xeon), summing to 26 min.", "UppASD, classical Heisenberg Monte Carlo temperature scan with the model's ground state and spin waves (2 spins and 34 couplings per cell, supercells of some thousands of spins): 23 s on 16 vCPUs (AMD EPYC).", "Together these used 7.0 vCPU-hours."]}}